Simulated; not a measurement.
{"formula": "YNb2O5N", "space_group": "P1", "property": "effective masses", "method": {"name": "r²SCAN without spin–orbit coupling or phonons, as the bare bands' conductivity masses, averaged over each edge's carriers at 300 K", "program": "The DFT code and BoltzTraP2 26.3.1"}, "notes": ["A carrier's mass is the harmonic mean over directions.", "The distance to the next band is the least at one k-point, among the states within 0.1 eV of the edge.", "A density-of-states mass gives the effective density of states at 300 K, and can lie under the conductivity mass where a band isn't parabolic.", "Coordinates of k are in the reciprocal axes of the conventional cell.", "The remaining notes are on the crystal's structure and ground state.", "In a wide-gap oxide of Ti, V, Nb, Ta, Mo or W, the gap in r²SCAN is typically 0 to 15% below the measured edge of absorption, by our tests."], "caution": "Some of these results are doubtful; see the notes after them.", "values": {"electron_mass_mₑ": 11, "electron_masses_by_direction_mₑ": {"at 4° from the normal to the bc plane": 5.1, "at 9° from b": 22, "at 9° from the normal to the ab plane": 47}, "electron_density_of_states_mass_mₑ": 13, "effective_density_of_conduction_states_at_300_K_per_cm3": 1.2e+21, "conduction_bottom_at": "near k = (−0.05, 0.26, 0.14)", "distance_to_the_next_conduction_band_eV": 0.01, "hole_mass_mₑ": 6.5, "hole_masses_by_direction_mₑ": {"at 9° from the normal to the ac plane": 4.2, "at 9° from a": 5.4, "at 3° from the normal to the ab plane": 28}, "hole_density_of_states_mass_mₑ": 4.9, "effective_density_of_valence_states_at_300_K_per_cm3": 2.7e+20, "valence_top_at": "zone-boundary point k = (0, 0, 0.5)", "distance_to_the_next_valence_band_eV": 0.01}, "structure": {"cell": {"a": 5.256, "b": 5.665, "c": 14.885, "alpha": 89.91, "beta": 89.88, "gamma": 89.83}, "sites": [["Y", "1a", 0, 0, 0], ["Y", "1a", -0.001, 0.5073, 0.5017], ["Y", "1a", 0.5047, 0.0423, 0.5002], ["Y", "1a", 0.5088, 0.5326, 0.9981], ["Nb", "1a", 0.0594, 0.4529, 0.1659], ["Nb", "1a", 0.0737, 0.972, 0.3374], ["Nb", "1a", 0.4249, 0.5904, 0.6688], ["Nb", "1a", 0.4547, 0.0856, 0.8395], ["Nb", "1a", 0.5574, 0.5864, 0.3335], ["Nb", "1a", 0.5743, 0.0674, 0.1626], ["Nb", "1a", 0.9408, 0.9574, 0.6675], ["Nb", "1a", 0.9404, 0.4592, 0.8304], ["O", "1a", 0.1063, 0.1428, 0.7552], ["O", "1a", 0.1683, 0.6713, 0.0847], ["O", "1a", 0.2166, 0.8446, 0.5881], ["O", "1a", 0.2253, 0.3347, 0.9041], ["O", "1a", 0.2815, 0.7092, 0.4088], ["O", "1a", 0.2805, 0.2056, 0.0934], ["O", "1a", 0.3311, 0.8549, 0.9157], ["O", "1a", 0.3353, 0.3671, 0.5851], ["O", "1a", 0.3761, 0.4159, 0.2431], ["O", "1a", 0.399, 0.9024, 0.2619], ["O", "1a", 0.6096, 0.9091, 0.7388], ["O", "1a", 0.6137, 0.4108, 0.7555], ["O", "1a", 0.6674, 0.3666, 0.4146], ["O", "1a", 0.7106, 0.7212, 0.5899], ["O", "1a", 0.777, 0.8339, 0.4049], ["O", "1a", 0.7846, 0.3278, 0.0911], ["O", "1a", 0.8345, 0.1864, 0.5855], ["O", "1a", 0.8349, 0.682, 0.9123], ["O", "1a", 0.8752, 0.6218, 0.2563], ["O", "1a", 0.8992, 0.1357, 0.2378], ["N", "1a", 0.1066, 0.643, 0.7361], ["N", "1a", 0.1673, 0.1919, 0.4142], ["N", "1a", 0.6697, 0.8464, 0.0862], ["N", "1a", 0.7238, 0.2044, 0.9054]], "relaxed_in": "r²SCAN", "starting_structure": "a calculated one from the Alexandria database"}, "ground_state": {"method": "r²SCAN", "program": "dft", "energy_above_hull_meV_per_atom": 73, "magnetic_order": "none"}, "notes_on_the_results": {"notes": ["The conduction band comes within 0.02 eV of its bottom at the zone-boundary point k = (0, 0, 0.5) too.", "The remaining notes are on the crystal's structure and ground state.", "Another structure of this formula, one from the Materials Project in space group P1 too but with its atoms arranged differently, lies 15 meV per atom below the crystal."], "on_the_method": {"known_error": "We have no test on bands as narrow as its electrons' and holes', whose masses depend strongly on the functional, and whose real carriers often hop as small polarons."}}, "run_times": {"this_property": ["r²SCAN single point with band energies, 6 runs (36 atoms, 24 k-points): from 14 s (bands at 1 k-point) to 4.9 min (bands at 320 k-points) on 16 vCPUs (Intel Xeon), summing to 15 min.", "BoltzTraP2, band interpolation and Boltzmann transport (36 atoms, 12 bands, 487 irreducible k-points): 7 s on 4 vCPUs (Intel Xeon).", "Together these used 3.9 vCPU-hours."]}}